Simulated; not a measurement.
{"formula": "ScCuAl5", "space_group": "P4/mmm", "property": "Bader charges", "method": {"name": "r²SCAN, with Bader's analysis of the density", "program": "our DFT code", "known_error": "In our tests on over 100 crystals, our DFT code's and VASP's mean charges of an element differed by 0.01 e in the median, and by about 0.3 e at most, in perchlorates, where our DFT code's match a calculation with all the electrons."}, "notes": ["Sites are numbered by element in the order of the structure's list, and are given only where an element's atoms differ by 0.05 e or more.", "A Bader charge is not an oxidation state: in a salt it's usually smaller, and in an alloy it also counts how the atoms share the space.", "Our own script averages the atoms' charges, and gives any maximum of the density on a bond between two like atoms of a non-metal or metalloid to those atoms.", "Electrons between the atoms, as in an electride, count as an atom's unless the density has a maximum there."], "values": {"mean_charges_e": {"Sc": 1.28, "Cu": -2.84, "Al": 0.31}, "charges_of_unlike_sites_e": {"Al1": -0.16, "Al2": 0.43}, "mean_basin_volumes_Å3": {"Sc": 11.5, "Cu": 26.3, "Al": 15.6}}, "structure": {"cell": {"a": 4.159, "c": 6.697}, "sites": [["Sc", "1a", 0, 0, 0], ["Cu", "1b", 0, 0, 0.5], ["Al", "1c", 0.5, 0.5, 0], ["Al", "4i", 0, 0.5, 0.2953]], "relaxed_in": "r²SCAN", "starting_structure": "a calculated one from the Alexandria database"}, "ground_state": {"method": "r²SCAN", "program": "our DFT code", "energy_above_hull_meV_per_atom": 54, "magnetic_order": "none"}, "run_times": {"this_property": ["Our DFT code, r²SCAN single point with Bader charges (7 atoms, 720 k-points): 15 s on 4 vCPUs (AMD EPYC)."]}}